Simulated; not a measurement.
{"formula": "Bi5O7(NO3)", "space_group": "P2_1/c", "property": "point defect", "of": {"defect": "S on O's site", "site_is_one_of": [["O", "4e", 0.0692, 0.6105, 0.9789], ["O", "4e", 0.0685, 0.5302, 0.7821], ["O", "4e", 0.145, 0.7453, 0.6602], ["O", "4e", 0.1496, 0.083, 0.8171], ["O", "4e", 0.1596, 0.234, 0.6006], ["O", "4e", 0.2525, 0.641, 0.529], ["O", "4e", 0.3986, 0.1455, 0.5705], ["O", "4e", 0.4579, 0.5291, 0.7729], ["O", "4e", 0.4805, 0.7427, 0.7164], ["O", "4e", 0.4877, 0.5968, 0.2937]]}, "method": {"name": "r²SCAN supercell at one k-point, searched from several starting structures in PBEsol, corrected for its size, and set against HSE06's band edges", "program": "VASP 6.6.1, with our DFT code for the band edges and the permittivity, and pydefect 0.10.1 for the correction"}, "notes": ["The band edges are HSE06's, by our DFT code, 3.9 eV apart. Aligned by the mean electrostatic potential, HSE06's valence-band top lies 0.49 eV below r²SCAN's, and its conduction-band bottom 0.41 eV above r²SCAN's, whose gap is 3.01 eV with the supercell's settings. These values leave out spin–orbit coupling, which narrows the ground state's gap by 0.06 eV. Unless it is said below, a deep level stays put while those edges move, so its depth changes by that edge's shift.", "An electron that might trap itself beside it wasn't sought. Only the nearest neighbours are listed, so longer bonds may be left out."], "caution": "Some of these results are doubtful; see the notes after them.", "structure": {"cell": {"a": 8.644, "b": 23.362, "c": 5.559, "beta": 108.34}, "sites": [["Bi", "4e", 0.0013, 0.2014, 0.1984], ["Bi", "4e", 0.3018, 0.5613, 0.4132], ["Bi", "4e", 0.3476, 0.6879, 0.905], ["Bi", "4e", 0.3478, 0.189, 0.8778], ["Bi", "4e", 0.3622, 0.0615, 0.4013], ["N", "4e", 0.0035, 0.0741, 0.6867], ["O", "4e", 0.0692, 0.6105, 0.9789], ["O", "4e", 0.0685, 0.5302, 0.7821], ["O", "4e", 0.145, 0.7453, 0.6602], ["O", "4e", 0.1496, 0.083, 0.8171], ["O", "4e", 0.1596, 0.234, 0.6006], ["O", "4e", 0.2525, 0.641, 0.529], ["O", "4e", 0.3986, 0.1455, 0.5705], ["O", "4e", 0.4579, 0.5291, 0.7729], ["O", "4e", 0.4805, 0.7427, 0.7164], ["O", "4e", 0.4877, 0.5968, 0.2937]], "relaxed_in": "r²SCAN", "starting_structure": "a measured one from the Crystallography Open Database"}, "values": {"stable_charges": null, "transition_levels": null, "formation_energy_with_fermi_level_at_valence_band_top_eV": null, "formation_energy_with_fermi_level_in_mid_gap_eV": null}, "ground_state": {"method": "r²SCAN", "program": "our DFT code", "energy_above_hull_meV_per_atom": 0, "magnetic_order": "none"}, "notes_on_the_results": {"notes": ["Charges from +2 to −2 were calculated, in a supercell of 128 atoms whose images lie 8.7 Å apart. There, at one mean-value k-point, away from Γ, VASP relaxed 19 defect structures with PBEsol, and then, with r²SCAN, the best at each charge that the defect held. A relaxation stops, often at its first step in the second functional, once it is predicted to gain under 4 meV more in the first or 8 meV in the second, and that gain is counted. One that runs out of steps may have up to 50 meV left. The size correction (after Kumagai and Oba) uses a static permittivity of 18 to 24 by axis. Of the ten sites that O has, only three were calculated.", "The defect's levels aren't settled, since the search for a trapped hole found only one that has at most a quarter of its orbital on any one atom, and whose depth this method can't give. Such a carrier can still be a small polaron that one atom shares with its neighbours. By r²SCAN or r²SCAN+rVV10, with the self-interaction taken out, most that we examined had over two thirds of their orbital on seven atoms.", "What follows is what came out all the same, and none of it is settled. As the Fermi level rises through the gap, the defect's charge goes from +2 to 0. (+2/0) isn't settled: at a charge of +1, its electron might trap itself in so polar a crystal, and no distortion that would trap it was calculated. Whatever that state's energy, the charges +2 and 0 cross 1.24 eV above the valence-band top and 2.68 eV below the conduction-band bottom. The charge of 0 may not be stable at all, since the state at a charge of +1 may lie lower.", "At a charge of 0, it has 3 Bi at 2.54 to 2.98 Å and 1 O at 3.00 Å, where O had 3 Bi at 2.09 to 2.89 Å and 1 O at 2.76 Å. At a charge of +2, it has 1 O at 1.69 Å, where O had 2 Bi at 2.10 Å (of which 2 Bi are now 2.60 to 2.70 Å away), and lies 0.5 Å off the site, and one O atom has moved 1.2 Å towards the defect's site.", "Formation energy, not settled: 8.19 eV with the Fermi level in mid-gap (5.72 eV at the valence-band top and 8.19 eV at the conduction-band bottom), with chemical potentials, counted from the elements at 0 K, of −6.34 eV for S and −0.34 eV for O, in equilibrium with N₂ gas at 1000 K and 1 bar, solid Bi₂O₃ from the Materials Project and solid Bi₁₄O₂₀(SO₄) from the Materials Project. By these energies the crystal can't form from N₂ and O₂ at 1000 K and 1 bar (−1.03 eV for N and −1.10 eV for O), so the growth that needs the least of those gases is taken, whether or not it is the best.", "It didn't settle on every site, so a lower one may have been missed.", "These further numbers aren't settled. A state at a charge of +1 isn't counted, since a carrier might trap itself more deeply. If it is counted, then by r²SCAN's own states, at +2, +1 and 0, the metastable (+2/+1) lies 1.59 eV above the valence-band top. At a charge of +1 the search for a trapped hole found one that is bound by 0.87 eV, but only 23% of it lies on its leading atom. The distortion that traps the hole costs 0.72 eV, so that its light would peak at 2.32 eV.", "The remaining notes are on the crystal's structure and ground state.", "Without spin–orbit coupling, a wide gap in r²SCAN of an oxide of Bi is typically within about 10% of the measured edge of absorption."], "on_the_method": {"known_error": "This sort of defect wasn't checked systematically, but donors' levels deeper than 0.1 eV were 0.4 eV from measured ones on average, and anion vacancies' 0.6 eV; formation energies were 0.5 eV off for Schottky and Frenkel pairs, nearly all in halides, and a like calculation of neutral oxygen vacancies was 0.8 eV off."}}, "run_times": {"this_property": ["Our DFT code, r²SCAN single point, 2 runs (64 atoms): 11 s (12 k-points) and 36 s (40 k-points) on 16 vCPUs (AMD EPYC).", "Our DFT code, HSE06 single point with band energies (64 atoms, 6 k-points, bands at 1 k-point): 5.1 min on 32 vCPUs (AMD EPYC).", "Our DFT code, r²SCAN single point with band energies (64 atoms, 20 k-points, bands at 4 k-points): 26 s on 16 vCPUs (AMD EPYC).", "Our DFT code, r²SCAN DFPT Γ-point phonons, permittivity and Born charges with their ground state (64 atoms, 12 k-points, further k-points of its own for the field's response): 8.8 min on 16 vCPUs (AMD EPYC).", "Our DFT code, r²SCAN DFPT Γ-point phonons with their ground state (64 atoms, 40 k-points): 58 min on 16 vCPUs (AMD EPYC).", "pydefect, finite-size charge corrections, 21 runs: 2 to 21 s each on 4 vCPUs, summing to 1.8 min.", "Its runs, timed or not, include those on the perfect crystal, and any on an element, but not those behind its hull of competing phases."]}}